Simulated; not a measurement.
{"formula": "Cd2SnBr6", "space_group": "C2/m", "property": "Mössbauer parameters", "of": {"nucleus": "119Sn"}, "method": {"name": "r²SCAN+rVV10", "program": "dft", "known_error": "In our tests its isomer shifts missed 27 measured ones by 0.12 mm/s on average, and its splittings were typically a quarter off, and too large for tin(II)."}, "notes": ["The parameters are for atoms at rest. Velocities are for the γ ray of 23.87 keV. The splitting has the sign of eQVzz, for the excited level's tabulated quadrupole moment Q of −132 mb (Stone, IAEA, INDC(NDS)-0833, 2021).", "The isomer shift is against CaSnO₃ or SnO₂, from the density at the nucleus by a straight line that is fitted to the measured shifts of 27 sites. How well it ranks similar crystals hasn't been tested.", "Spin–orbit coupling is left out, which can move the gradients at and beside Sn. In our tests it moved some heavy elements' by next to nothing, and Bi's in Bi₂Se₃ by over half.", "The remaining notes are on the crystal's structure and ground state.", "The gap of a halide in r²SCAN+rVV10 is typically 25 to 35% too narrow, by our tests."], "values": {"sites": {"Sn": {"isomer_shift_mm_per_s": 4.27, "quadrupole_splitting_mm_per_s": -0.22, "Vzz_1e21_V_per_m2": 2.51, "asymmetry": 0.61, "Vzz_axis": "at 67° to its shortest bond (to Br)"}}}, "structure": {"cell": {"a": 17.166, "b": 4.064, "c": 8.002, "beta": 99.55}, "sites": [["Cd", "4i", 0.3306, 0, 0.6593], ["Sn", "2a", 0, 0, 0], ["Br", "4i", 0.1753, 0, 0.1023], ["Br", "4i", 0.1672, 0, 0.5808], ["Br", "4i", 0.495, 0, 0.7282]], "relaxed_in": "r²SCAN+rVV10", "starting_structure": "a calculated one from the Alexandria database"}, "ground_state": {"method": "r²SCAN+rVV10", "program": "dft", "energy_above_hull_meV_per_atom": 26, "magnetic_order": "none"}, "notes_on_the_results": {"notes": ["By Löwdin's projections, Sn's valence shell holds 1.98 s and 1.48 p electrons, of which the p orbital along the axis of Vzz holds 0.46 electrons, and the two across it 0.51 each on average. These counts move charge from anions to cations, so they compare only between sites with like neighbours, and to about 0.03 electron. In our tests an imbalance of under 0.2 electron followed the gradient poorly. In a few test crystals an s electron was worth about +3.6 mm/s of shift, and a p electron −0.4."]}, "run_times": {"this_property": ["r²SCAN+rVV10 single point with electric field gradients (9 atoms, 162 k-points): 12 s on 16 vCPUs (Intel Xeon).", "r²SCAN+rVV10 single point (9 atoms, 162 k-points): 11 s on 16 vCPUs (Intel Xeon).", "Together these used 6.1 vCPU-minutes."]}}